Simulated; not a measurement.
{"formula": "NaBa3Pu2O9", "space_group": "P1", "property": "electric field gradients and quadrupole couplings", "method": {"name": "r²SCAN+U (U = 1 eV on Pu)", "program": "dft", "known_error": "In our tests on 74 crystals, none a known magnet or with a U, 83 quadrupole couplings lay typically 10% from the measured ones, but small ones can be far off, and in four salts with nearly degenerate d orbitals Fe's Mössbauer splittings were mostly 1.6 to 3 times too large."}, "notes": ["The gradients are for atoms at rest. Vzz is the tensor's principal value of largest size. A coupling is the size of eQVzz/h, for the isotope's tabulated quadrupole moment Q (Stone, IAEA, INDC(NDS)-0833, 2021). A site's number counts its element's sites in the structure's order.", "Spin–orbit coupling is left out, which can move the gradients at and beside Pu. In our tests it moved some heavy elements' by next to nothing, and Bi's in Bi₂Se₃ by over half.", "The gradients are those of the magnetic state, whose order, uneven filling of the orbitals or slight distortion can give a site a gradient or an asymmetry that the structure's symmetry forbids. Where it makes a site's atoms differ, the largest is given. An NQR line leaves out the hyperfine field of that order, which would split it.", "The remaining notes are on the crystal's structure and ground state.", "With spin–orbit coupling a gap in r²SCAN+U is usually too narrow, so it needn't be nearer the real one than the gap without.", "r²SCAN+U can choose the wrong magnetic order, or give one to a crystal that really has none.", "With a U, an order of the f orbitals can distort a crystal far more than it really does."], "caution": "Some of these results are doubtful; see the notes after them.", "values": {"sites": {"Na": {"Vzz_1e21_V_per_m2": 0.33, "asymmetry": 0.4, "Vzz_axis": "at 67° to its shortest bond (to O)", "isotope": "23Na", "quadrupole_coupling_size_MHz": 0.825, "highest_NQR_line_MHz": 0.423}, "Ba1": {"Vzz_1e21_V_per_m2": 4.81, "asymmetry": 0.51, "isotope": "137Ba", "quadrupole_coupling_size_MHz": 27.4, "highest_NQR_line_MHz": 14.3}, "Ba2": {"Vzz_1e21_V_per_m2": -5.38, "asymmetry": 0.78, "isotope": "137Ba", "quadrupole_coupling_size_MHz": 30.7, "highest_NQR_line_MHz": 16.8}, "Ba3": {"Vzz_1e21_V_per_m2": 5.88, "asymmetry": 0.97, "isotope": "137Ba", "quadrupole_coupling_size_MHz": 33.6, "highest_NQR_line_MHz": 19.2}, "Pu1": {"Vzz_1e21_V_per_m2": null}, "Pu2": {"Vzz_1e21_V_per_m2": null}, "O1": {"Vzz_1e21_V_per_m2": 3.96, "asymmetry": 0.3, "isotope": "17O", "quadrupole_coupling_size_MHz": 2.45, "highest_NQR_line_MHz": 0.723}, "O2": {"Vzz_1e21_V_per_m2": 1.44, "asymmetry": 0.36, "isotope": "17O", "quadrupole_coupling_size_MHz": 0.891, "highest_NQR_line_MHz": 0.261}, "O3": {"Vzz_1e21_V_per_m2": 1.06, "asymmetry": 0.55, "isotope": "17O", "quadrupole_coupling_size_MHz": 0.659, "highest_NQR_line_MHz": 0.188}, "O4": {"Vzz_1e21_V_per_m2": 2.43, "asymmetry": 0.95, "isotope": "17O", "quadrupole_coupling_size_MHz": 1.51, "highest_NQR_line_MHz": 0.402}, "O5": {"Vzz_1e21_V_per_m2": 4.45, "asymmetry": 0.28, "isotope": "17O", "quadrupole_coupling_size_MHz": 2.75, "highest_NQR_line_MHz": 0.813}, "O6": {"Vzz_1e21_V_per_m2": 4.37, "asymmetry": 0.19, "isotope": "17O", "quadrupole_coupling_size_MHz": 2.71, "highest_NQR_line_MHz": 0.806}, "O7": {"Vzz_1e21_V_per_m2": 1.58, "asymmetry": 0.86, "isotope": "17O", "quadrupole_coupling_size_MHz": 0.978, "highest_NQR_line_MHz": 0.265}, "O8": {"Vzz_1e21_V_per_m2": 2.94, "asymmetry": 0.64, "isotope": "17O", "quadrupole_coupling_size_MHz": 1.82, "highest_NQR_line_MHz": 0.51}, "O9": {"Vzz_1e21_V_per_m2": 3.03, "asymmetry": 0.32, "isotope": "17O", "quadrupole_coupling_size_MHz": 1.88, "highest_NQR_line_MHz": 0.552}}}, "structure": {"cell": {"a": 6.08, "b": 6.106, "c": 7.503, "alpha": 89.44, "beta": 89.91, "gamma": 60.43}, "sites": [["Na", "1a", 0, 0, 0], ["Ba", "1a", 0.0122, 0.9856, 0.4867], ["Ba", "1a", 0.3358, 0.3342, 0.8611], ["Ba", "1a", 0.6681, 0.666, 0.1495], ["Pu", "1a", 0.3411, 0.3272, 0.3381], ["Pu", "1a", 0.6711, 0.6591, 0.6661], ["O", "1a", 0.0252, 0.5206, 0.5271], ["O", "1a", 0.13, 0.2267, 0.1832], ["O", "1a", 0.2112, 0.6577, 0.1939], ["O", "1a", 0.3415, 0.7891, 0.8012], ["O", "1a", 0.4852, 0.9559, 0.4826], ["O", "1a", 0.5765, 0.4292, 0.5074], ["O", "1a", 0.6388, 0.1497, 0.1705], ["O", "1a", 0.7616, 0.8749, 0.8151], ["O", "1a", 0.8421, 0.3766, 0.8366]], "relaxed_in": "r²SCAN+U (U = 1 eV on Pu)", "starting_structure": "a calculated one from the Alexandria database"}, "ground_state": {"method": "r²SCAN+U", "program": "dft", "energy_above_hull_meV_per_atom": 41, "magnetic_order": "antiferromagnetic", "kind_of_order_is_decided_in_this_method": false}, "notes_on_the_results": {"notes": ["In 10²¹ V/m², Vzz comes out as +4.97 (asymmetry 0.54) at Pu1 and −10.8 (asymmetry 0.50) at Pu2. That isn't given as a value, since the f shell may be partly filled, and this calculation can't be relied on for which of its orbitals are filled.", "Where the asymmetry is near 1, Vzz's sign and axis say little.", "The remaining notes are on the crystal's structure and ground state.", "The crystal's relaxation began in space group P-3m1 with 15 atoms in the primitive cell, and didn't keep that symmetry.", "The ground state's moments on plutonium are the spins alone, without the orbital moments that spin–orbit coupling brings. The real moments on plutonium, and their order, may be quite different, or they may vanish.", "The magnetic order is undecided, since the lowest states are too close to rank with confidence.", "The electrons with a U may settle in several states, and this is the lowest that a search found in this cell."]}, "run_times": {"this_property": ["r²SCAN+U single point with electric field gradients (30 atoms, 84 k-points, spin-polarised): 7.1 min on 16 vCPUs (Intel Xeon)."]}}